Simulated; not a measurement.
{"formula": "CuNiSbS3", "space_group": "P2_12_12_1", "property": "electronic permittivity and Born charges", "method": {"name": "HSE06 perturbation theory, with the ions held, on the structure from r²SCAN", "program": "dft", "known_error": "In our tests of HSE06 on 19 crystals without moments, the electronic permittivity was typically 2% from the measured one, and at worst 35% too low."}, "notes": ["The structure's stability wasn't tested in HSE06.", "The values leave out spin–orbit coupling.", "The remaining notes are on the crystal's structure and ground state.", "r²SCAN puts Cu's and Ag's filled d levels too high, so such a compound's gap is typically 0.6 to 1.1 eV too narrow, and can close."], "caution": "Some of these results are doubtful; see the notes after them.", "structure": {"cell": {"a": 4.907, "b": 7.44, "c": 12.326}, "sites": [["Cu", "4a", 0.0201, 0.1209, 0.4366], ["Ni", "4a", 0.0081, 0.6291, 0.7488], ["Sb", "4a", 0.0458, 0.1275, 0.1331], ["S", "4a", 0.2146, 0.1253, 0.9094], ["S", "4a", 0.223, 0.6296, 0.9075], ["S", "4a", 0.2191, 0.3768, 0.7045]], "relaxed_in": "r²SCAN", "starting_structure": "a calculated one from the Materials Project"}, "values": {"electronic_permittivity": null, "refractive_index": null, "principal_refractive_indices": null, "birefringence": null, "reflectance_below_the_gap": null, "electronic_polarisability_Å3_per_formula_unit": null, "electronic_permittivity_tensor": null, "born_charges_e": null}, "ground_state": {"method": "r²SCAN", "program": "dft", "energy_above_hull_meV_per_atom": 0, "magnetic_order": "none"}, "notes_on_the_results": {"notes": ["The numbers that follow are only as calculated, and are too unsure to count as results. The response to a field didn't converge with the k-points of our usual mesh, and no finer one was run.", "Electronic permittivity ε∞, with the ions held: 10.01 along a, 10.80 along b and 11.83 along c, with a mean of 10.88. Well below the gap and above the vibrations, the mean gives a refractive index of 3.299, and the birefringence is 0.276.", "Born charges in e, as means over directions: Cu +0.70, Ni +0.11 (principal values −1.12, +0.08 and +1.39), Sb +3.54 (principal values +2.54, +3.06 and +5.03), S1 −1.92 (principal values −2.99, −1.84 and −0.95), S2 −1.24 (principal values −1.74, −1.12 and −0.85), S3 −1.20 (principal values −1.68, −1.45 and −0.48).", "Where the gap without exact exchange is narrow or closed, as it is here, HSE06's electronic permittivity can be far off."]}, "run_times": {"this_property": ["HSE06 single point (24 atoms, 24 k-points): 86 s on 16 vCPUs (Intel Xeon).", "HSE06 DFPT permittivity and Born charges with their ground state (24 atoms, 24 k-points): 59 min on 32 vCPUs (Intel Xeon).", "Together these used 32 vCPU-hours."]}}